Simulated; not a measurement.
{"formula": "NiRhPd", "space_group": "Pmm2", "property": "relaxed structure and formation energy", "method": {"name": "r²SCAN", "program": "dft", "known_error": "On magnetic metals in our tests, it missed measured formation enthalpies by 0.08 eV per atom and volumes by 2% on average. Its competing phases and elements may have used any of our builds. Put on one zero, their energies agreed within 0.13 meV per atom in nine of ten, but about one magnetic run in fifty ended in another state."}, "notes": ["A learned potential took the relaxation's first steps, and DFT finished it. No distortion of lower symmetry was looked for, except any that an order of spins or orbitals brings, so the crystal may be unstable against one.", "The hull is built from a list of measured and predicted phases of these elements, in the same method. Most of those were relaxed by a learned potential and then loosely by DFT, which in a few left the potential's cell as it was.", "In our tests the cohesive energies of 22 transition metals missed by 0.4 eV per atom on average, and a compound carries its elements' errors in proportion.", "The states at the Fermi level are averaged over about 0.1 eV.", "A label such as Ni1 counts that element's sites, in the structure's order.", "The formation energy is relative to ferromagnetic fcc Ni, fcc Rh and fcc Pd (ferromagnetic in r²SCAN, unlike the real metal; the moments lower that metal by about 10 meV per Pd atom).", "Our list of phases has no other structure of this formula, so none was compared.", "The calculation leaves out spin–orbit coupling, which is strong on Rh, and can change or remove the moments, and with them the order and any gap.", "r²SCAN can give a metal moments that are too large, or that the real one lacks, and can choose the wrong order."], "structure": {"cell": {"a": 2.683, "b": 3.717, "c": 8.007}, "sites": [["Ni", "1a", 0, 0, 0], ["Ni", "1d", 0.5, 0.5, 0.1566], ["Rh", "1a", 0, 0, 0.3081], ["Rh", "1d", 0.5, 0.5, 0.475], ["Pd", "1a", 0, 0, 0.6584], ["Pd", "1d", 0.5, 0.5, 0.8425]], "relaxed_in": "r²SCAN", "before_relaxation": {"source": "a calculated one from the Alexandria database", "space_group": "Pmm2", "cell": {"a": 2.713, "b": 3.741, "c": 8.098}, "sites": [["Ni", "1a", 0, 0, 0], ["Ni", "1d", 0.5, 0.5, 0.1527], ["Rh", "1a", 0, 0, 0.3081], ["Rh", "1d", 0.5, 0.5, 0.4733], ["Pd", "1a", 0, 0, 0.6553], ["Pd", "1d", 0.5, 0.5, 0.8393]]}}, "values": {"formation_energy_eV_per_atom": 0.051, "energy_above_hull_meV_per_atom": 62, "cohesive_energy_eV_per_atom": 4.68, "band_gap_eV": 0.0, "states_at_fermi_level_per_eV_per_atom": 1.16, "unenhanced_sommerfeld_coefficient_mJ_per_K2_per_mol_of_atoms": 2.74, "density_g_per_cm3": 11.15, "volume_Å3_per_atom": 13.31, "magnetic_order": "ferromagnetic", "kind_of_order_is_decided_in_this_method": true, "net_moment_μB_per_formula_unit": 1.93, "dimensions_of_bonding": 3, "is_polar": true, "nearest_neighbours_Å": {"Ni–Rh": 2.47, "Ni–Pd": 2.51, "Pd–Pd": 2.68}, "neighbours": {"Ni1": "1 Rh at 2.47 Å, 6 Ni (4 at 2.61 and 2 at 2.68 Å) and 5 Pd (4 at 2.62 and 1 at 2.73 Å) [cuboctahedron]", "Ni2": "1 Pd at 2.51 Å, 5 Rh (1 at 2.55 and 4 at 2.59 Å) and 6 Ni (4 at 2.61 and 2 at 2.68 Å) [cuboctahedron]", "Rh1": "5 Ni (1 at 2.47 and 4 at 2.59 Å), 6 Rh (4 at 2.65 and 2 at 2.68 Å) and 1 Pd at 2.81 Å [cuboctahedron]", "Rh2": "1 Ni at 2.55 Å, 6 Rh (4 at 2.65 and 2 at 2.68 Å) and 5 Pd (4 at 2.72 and 1 at 2.94 Å) [cuboctahedron]", "Pd1": "6 Pd (2 at 2.68 and 4 at 2.73 Å), 5 Rh (4 at 2.72 and 1 at 2.81 Å) and 1 Ni at 2.73 Å [cuboctahedron]", "Pd2": "5 Ni (1 at 2.51 and 4 at 2.62 Å), 6 Pd (2 at 2.68 and 4 at 2.73 Å) and 1 Rh at 2.94 Å [cuboctahedron]"}, "lowest_mixture_of_other_formulas": [{"formula": "NiPd3", "space_group": "P4/mmm", "share_of_atoms": 0.444, "formation_energy_eV_per_atom": -0.023, "structure_is_by_analogy": true}, {"formula": "Ni4Rh", "space_group": "I4/m", "share_of_atoms": 0.278, "formation_energy_eV_per_atom": -0.002, "structure_is_from": "Alexandria"}, {"formula": "Rh", "share_of_atoms": 0.278}], "energy_above_that_mixture_meV_per_atom": 62}, "run_times": {"relaxation_and_ground_state": ["The learned potential PET-OMat, first guess at the structure, which DFT may not use (6 atoms): 5 s on 4 vCPUs (AMD EPYC).", "r²SCAN single point, 16 runs (6 atoms): from 24 s (120 k-points, spin-polarised) to 1.9 min (1,120 k-points, spin-polarised) on 4 vCPUs (Intel Xeon), summing to 14 min.", "r²SCAN single point, 25 runs (12 atoms, spin-polarised): from 19 s to 64 s (both of those: 288 k-points, light settings) on 16 vCPUs (Intel Xeon), summing to 14 min.", "r²SCAN relaxation, 2 runs (spin-polarised, 5 steps): 25 s (6 atoms, 480 k-points) and 35 s (12 atoms, 240 k-points) on 16 vCPUs (Intel Xeon).", "r²SCAN single point with band energies (6 atoms, 1,120 k-points, bands at 446 k-points, spin-polarised): 33 s on 16 vCPUs (Intel Xeon).", "Together these used 5.1 vCPU-hours."]}}